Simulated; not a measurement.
{"formula": "K7Cu3O8", "space_group": "P-1", "property": "effective masses", "method": {"name": "r²SCAN without spin–orbit coupling or phonons, as the bare bands' conductivity masses, averaged over each edge's carriers at 300 K", "program": "The DFT code and BoltzTraP2 26.3.1"}, "notes": ["A carrier's mass is the harmonic mean over directions.", "The distance to the next band is the least at one k-point, among the states within 0.1 eV of the edge.", "A density-of-states mass gives the effective density of states at 300 K, and can lie under the conductivity mass where a band isn't parabolic.", "Values are capped at 50 mₑ. A heavier mass is only rough, and the interpolation's noise can make it far too light.", "Coordinates of k are in the reciprocal axes of the conventional cell.", "The remaining notes are on the crystal's structure and ground state.", "In our tests on oxides and fluorides of Cu or Ag that is beyond divalent, the gap in r²SCAN was typically 45 to 65% narrower than HSE06's, which may itself be too wide."], "caution": "Some of these results are doubtful; see the notes after them.", "values": {"electron_mass_mₑ": 6.1, "electron_masses_by_direction_mₑ": {"along c": 2.1, "at 18° from the normal to the bc plane": "over 50", "at 16° from the normal to the ac plane": "over 50"}, "electron_density_of_states_mass_mₑ": 12, "effective_density_of_conduction_states_at_300_K_per_cm3": 1e+21, "conduction_bottom_at": "Γ", "distance_to_the_next_conduction_band_eV": 0.03, "hole_mass_mₑ": 17, "hole_masses_by_direction_mₑ": {"along [1−10]": 8.3, "at 16° from [101]": 19, "at 10° from [11−1]": "over 50"}, "hole_density_of_states_mass_mₑ": 13, "effective_density_of_valence_states_at_300_K_per_cm3": 1.2e+21, "valence_top_at": "zone-boundary point k = (0.5, 0, 0)", "distance_to_the_next_valence_band_eV": 0.03}, "structure": {"cell": {"a": 6.026, "b": 6.721, "c": 8.496, "alpha": 70.73, "beta": 75.71, "gamma": 86.37}, "sites": [["K", "1a", 0, 0, 0], ["K", "2i", 0.2651, 0.4033, 0.1103], ["K", "2i", 0.2573, 0.3644, 0.54], ["K", "2i", 0.3893, 0.8459, 0.2159], ["Cu", "1b", 0, 0, 0.5], ["Cu", "2i", 0.2511, 0.7566, 0.7298], ["O", "2i", 0.0524, 0.9891, 0.704], ["O", "2i", 0.1311, 0.7394, 0.5482], ["O", "2i", 0.3534, 0.8071, 0.8975], ["O", "2i", 0.4033, 0.5119, 0.752]], "relaxed_in": "r²SCAN", "starting_structure": "a calculated one from the Open Quantum Materials Database"}, "ground_state": {"method": "r²SCAN", "program": "dft", "energy_above_hull_meV_per_atom": 3, "magnetic_order": "none"}, "notes_on_the_results": {"notes": ["Electrons, whose edge lies at Γ: 2.15 mₑ along c, 51 at 18° from the normal to the bc plane and 240 at 16° from the normal to the ac plane, with a harmonic mean of 6.13. Their density-of-states mass, with all bands and valleys, is 12.0 mₑ. At the edge's own wavevector, the next band lies 0.19 eV higher. Among the states within 0.1 eV of the edge, that vertical distance falls to about 0.03 eV.", "Holes, whose edge lies at the zone-boundary point k = (0.5, 0, 0): 8.34 mₑ along [1−10], 19.3 at 16° from [101] and 260 at 10° from [11−1], with a harmonic mean of 17.1. Their density-of-states mass, with all bands and valleys, is 13.5 mₑ. At the edge's own wavevector, the next band lies 0.14 eV lower. Among the states within 0.1 eV of the edge, that vertical distance falls to about 0.03 eV.", "HSE06 puts the valence top at zone-boundary point k = (0, 0.5, 0.5), so the holes' masses may differ from these.", "The gap of these bands, 1.36 eV, is well under HSE06's with spin–orbit coupling, 2.62, but HSE06 can overstate the gaps of such compounds, so either may be the nearer."], "on_the_method": {"known_error": "We have no test on bands as narrow as its electrons' and holes', whose masses depend strongly on the functional, and whose real carriers often hop as small polarons."}}, "run_times": {"this_property": ["r²SCAN single point with band energies, 5 runs (18 atoms, 36 k-points): from 10 s (bands at 20 k-points) to 25 s (bands at 320 k-points) on 16 vCPUs (Intel Xeon), summing to 96 s.", "BoltzTraP2, band interpolation and Boltzmann transport (18 atoms, 10 bands, 374 irreducible k-points): 6 s on 4 vCPUs (AMD EPYC).", "Together these used 26 vCPU-minutes."]}}